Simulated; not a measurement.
{"material": "Si/Si₀.₄₀₆₂₅Ge₀.₅₉₃₇₅ on Si(001)", "family": "junctions of silicon, germanium and tin", "design": {"substrate": "Si", "face": "001", "first": "Si", "second": "Si0.40625Ge0.59375"}, "junction": "Si/Si₀.₄₀₆₂₅Ge₀.₅₉₃₇₅ on Si(001)", "substrate": "Si", "face": "001", "method": "VASP. Each layer is strained to the substrate's lattice and relaxed in r²SCAN+rVV10. Its band edges are HSE06's, plus the shift that spin–orbit coupling gives the valence edge in r²SCAN. A superlattice of the two, relaxed in r²SCAN, lines them up. An alloy's conduction edge is the centre of its lowest unfolded valley. Its valence edge comes from the centre of its cell's three top levels, split again by the standard three-band formula, with its parents' calculated splitting under this strain and the cell's own strength of spin–orbit coupling.", "check_against_measurements": {"summary": "Against 19 measured junctions on (001), the barrier for holes missed by 0.10 eV on average, which passed narrowly. Most were measured by only one laboratory each, 17 have pure silicon as one side, and only three differ in tin, by up to 10%. The four barriers for electrons all join silicon to alloys with at most 35% germanium, so those in germanium-rich or tin alloys are unchecked, as are junctions of germanium with its tin alloys, the (110) face and the gaps.", "properties": {"barrier for holes": {"bar": "met", "least_change_taken_as_resolved": "0.2 eV"}, "barrier for electrons": {"bar": "missed, with only four measured junctions against the six needed, though those were 0.05 eV off on average", "least_change_taken_as_resolved": "0.2 eV"}}}, "limits": "The atoms are at rest and the interfaces abrupt. Each layer is taken as coherent and uniform, whether or not it could be grown so. This method's gaps are mostly too small, by up to about 0.3 eV in cubic III–V compounds, 0.5 in cubic II–VI ones and 0.9 in ZnO, so it can close a narrow gap that is really open. Against the centre of the top levels in cells of 256 atoms, in r²SCAN without spin–orbit coupling, an alloy's valence edge was mostly within 0.04 eV, but up to 0.12 too low in alloys of very unlike anions, whose highest, partly localised level lay up to 0.18 above it. The small cell also mixes the valleys, so the conduction edge can lie 0.3 eV above the cell's lowest level, and is then uncertain by about 0.1.", "definition": "A barrier is the step in energy that a carrier meets in passing from the first layer into the second, as the mean of the superlattice's two interfaces. For electrons it is the second layer's conduction edge less the first's, and for holes the first layer's valence edge less the second's.", "barriers_eV": {"HSE06": {"electrons": 0.21, "holes": -0.568}, "HSE06 with spin–orbit coupling": {"electrons": 0.21, "holes": -0.62}}, "alignment_as_calculated": "of type II, with electrons in the first layer and holes in the second, whose edges lie 0.50 eV apart", "first_layer": {"material": "Si", "cell": "four atoms", "unstrained_a_by_Vegards_law_A": 5.432, "mean_strain_in_plane_percent": 0.0, "strain_along_growth_axis_percent": 0.0, "mean_tensile_stress_in_plane_GPa": 0.0, "mean_bond_lengths_A": {"Si–Si": 2.352}, "band_gap_eV": {"HSE06": 1.138, "HSE06 with spin–orbit coupling": 1.123}, "HSE06_valleys_above_conduction_edge_eV": {"Δ": [-0.0, -0.0, 0.0], "X": [0.15, 0.15, 0.15], "L": [1.1, 1.1, 1.1, 1.1], "Γ": [2.18]}, "r2SCAN_splitting_of_top_two_valence_bands_eV": 0.0, "structure_before_relaxing": {"cell_A": [[3.841, 0.0, 0.0], [0.0, 3.841, 0.0], [0.0, 0.0, 5.432]], "symbols": ["Si", "Si", "Si", "Si"], "positions_A": [[0.0, 0.0, 0.679], [1.92, 0.0, 2.037], [1.92, 1.92, 3.395], [0.0, 1.92, 4.753]]}, "structure_after_relaxing": {"cell_A": [[3.841, 0.0, 0.0], [0.0, 3.841, 0.0], [0.0, 0.0, 5.432]], "symbols": ["Si", "Si", "Si", "Si"], "positions_A": [[0.0, 0.0, 0.679], [1.92, 0.0, 2.037], [1.92, 1.92, 3.395], [0.0, 1.92, 4.753]]}}, "second_layer": {"material": "Si0.40625Ge0.59375", "cell": "one special quasirandom structure of 32 atoms", "unstrained_a_by_Vegards_law_A": 5.561, "mean_strain_in_plane_percent": -2.32, "strain_along_growth_axis_percent": 1.48, "mean_tensile_stress_in_plane_GPa": -3.8, "mean_bond_lengths_A": {"Ge–Ge": 2.416, "Si–Ge": 2.373, "Si–Si": 2.342}, "band_gap_eV": {"HSE06": 0.78, "HSE06 with spin–orbit coupling": 0.713}, "HSE06_valleys_above_conduction_edge_eV": {"Δ": [0.0, 0.0, 0.33], "X": [0.15, 0.14, 0.42], "L": [0.51, 0.53, 0.53, 0.53], "Γ": [1.61]}, "splitting_of_top_two_valence_bands_from_its_parents_under_this_strain_eV": 0.105, "small_cells_own_highest_level_above_the_valence_edge_eV": 0.003, "structure_before_relaxing": {"cell_A": [[7.682, 0.0, 0.0], [0.0, 7.682, 0.0], [0.0, 0.0, 11.37]], "symbols": ["Si", "Si", "Ge", "Ge", "Ge", "Si", "Si", "Ge", "Ge", "Ge", "Ge", "Ge", "Ge", "Si", "Ge", "Ge", "Si", "Ge", "Si", "Ge", "Ge", "Si", "Ge", "Si", "Si", "Ge", "Ge", "Si", "Ge", "Ge", "Si", "Si"], "positions_A": [[0.0, 0.0, 0.711], [1.92, 0.0, 2.132], [1.92, 1.92, 3.553], [0.0, 1.92, 4.974], [0.0, 0.0, 6.396], [1.92, 0.0, 7.817], [1.92, 1.92, 9.238], [0.0, 1.92, 10.659], [0.0, 3.841, 0.711], [1.92, 3.841, 2.132], [1.92, 5.762, 3.553], [0.0, 5.762, 4.974], [0.0, 3.841, 6.396], [1.92, 3.841, 7.817], [1.92, 5.762, 9.238], [0.0, 5.762, 10.659], [3.841, 0.0, 0.711], [5.762, 0.0, 2.132], [5.762, 1.92, 3.553], [3.841, 1.92, 4.974], [3.841, 0.0, 6.396], [5.762, 0.0, 7.817], [5.762, 1.92, 9.238], [3.841, 1.92, 10.659], [3.841, 3.841, 0.711], [5.762, 3.841, 2.132], [5.762, 5.762, 3.553], [3.841, 5.762, 4.974], [3.841, 3.841, 6.396], [5.762, 3.841, 7.817], [5.762, 5.762, 9.238], [3.841, 5.762, 10.659]]}, "structure_after_relaxing": {"cell_A": [[7.682, 0.0, 0.0], [0.0, 7.682, 0.0], [0.0, 0.0, 11.286]], "symbols": ["Si", "Si", "Ge", "Ge", "Ge", "Si", "Si", "Ge", "Ge", "Ge", "Ge", "Ge", "Ge", "Si", "Ge", "Ge", "Si", "Ge", "Si", "Ge", "Ge", "Si", "Ge", "Si", "Si", "Ge", "Ge", "Si", "Ge", "Ge", "Si", "Si"], "positions_A": [[0.024, -0.001, 0.719], [1.932, -0.008, 2.062], [1.927, 1.886, 3.486], [-0.023, 1.912, 4.922], [-0.003, 0.004, 6.411], [1.936, 0.024, 7.786], [1.956, 1.916, 9.161], [0.034, 1.887, 10.569], [-0.005, 3.842, 0.695], [1.959, 3.85, 2.084], [1.955, 5.797, 3.511], [0.012, 5.769, 4.946], [0.027, 3.835, 6.382], [1.934, 3.816, 7.79], [1.951, 5.764, 9.164], [-0.022, 5.796, 10.573], [3.818, 0.003, 0.673], [5.752, 0.025, 2.083], [5.753, 1.914, 3.515], [3.862, 1.908, 4.926], [3.843, -0.022, 6.376], [5.745, -0.026, 7.791], [5.728, 1.888, 9.188], [3.81, 1.914, 10.591], [3.845, 3.839, 0.648], [5.722, 3.815, 2.107], [5.728, 5.766, 3.539], [3.829, 5.774, 4.95], [3.814, 3.862, 6.346], [5.75, 3.87, 7.797], [5.732, 5.794, 9.192], [3.86, 5.77, 10.595]]}}, "superlattice_before_relaxing": {"cell_A": [[7.682, 0.0, 0.0], [0.0, 7.682, 0.0], [0.0, 0.0, 33.225]], "symbols": ["Si", "Si", "Si", "Si", "Si", "Si", "Si", "Si", "Si", "Si", "Si", "Si", "Si", "Si", "Si", "Si", "Si", "Si", "Si", "Si", "Si", "Si", "Si", "Si", "Si", "Si", "Si", "Si", "Si", "Si", "Si", "Si", "Si", "Si", "Si", "Si", "Si", "Si", "Si", "Si", "Si", "Si", "Si", "Si", "Si", "Si", "Si", "Si", "Si", "Si", "Ge", "Ge", "Ge", "Si", "Si", "Ge", "Ge", "Ge", "Ge", "Ge", "Ge", "Si", "Ge", "Ge", "Si", "Ge", "Si", "Ge", "Ge", "Si", "Ge", "Si", "Si", "Ge", "Ge", "Si", "Ge", "Ge", "Si", "Si", "Si", "Si", "Ge", "Ge", "Ge", "Ge", "Ge", "Ge", "Si", "Ge", "Si", "Ge", "Si", "Ge", "Ge", "Si"], "positions_A": [[0.0, 0.0, 0.679], [1.92, 0.0, 2.037], [1.92, 1.92, 3.395], [0.0, 1.92, 4.753], [0.0, 0.0, 6.111], [1.92, 0.0, 7.469], [1.92, 1.92, 8.827], [0.0, 1.92, 10.185], [0.0, 0.0, 11.543], [1.92, 0.0, 12.901], [1.92, 1.92, 14.259], [0.0, 1.92, 15.617], [0.0, 3.841, 0.679], [1.92, 3.841, 2.037], [1.92, 5.762, 3.395], [0.0, 5.762, 4.753], [0.0, 3.841, 6.111], [1.92, 3.841, 7.469], [1.92, 5.762, 8.827], [0.0, 5.762, 10.185], [0.0, 3.841, 11.543], [1.92, 3.841, 12.901], [1.92, 5.762, 14.259], [0.0, 5.762, 15.617], [3.841, 0.0, 0.679], [5.762, 0.0, 2.037], [5.762, 1.92, 3.395], [3.841, 1.92, 4.753], [3.841, 0.0, 6.111], [5.762, 0.0, 7.469], [5.762, 1.92, 8.827], [3.841, 1.92, 10.185], [3.841, 0.0, 11.543], [5.762, 0.0, 12.901], [5.762, 1.92, 14.259], [3.841, 1.92, 15.617], [3.841, 3.841, 0.679], [5.762, 3.841, 2.037], [5.762, 5.762, 3.395], [3.841, 5.762, 4.753], [3.841, 3.841, 6.111], [5.762, 3.841, 7.469], [5.762, 5.762, 8.827], [3.841, 5.762, 10.185], [3.841, 3.841, 11.543], [5.762, 3.841, 12.901], [5.762, 5.762, 14.259], [3.841, 5.762, 15.617], [0.024, 7.681, 17.015], [1.932, 7.674, 18.358], [1.927, 1.886, 19.782], [7.659, 1.912, 21.218], [7.679, 0.004, 22.707], [1.936, 0.024, 24.082], [1.956, 1.916, 25.457], [0.034, 1.887, 26.865], [7.677, 3.842, 16.991], [1.959, 3.85, 18.38], [1.955, 5.797, 19.807], [0.012, 5.769, 21.242], [0.027, 3.835, 22.678], [1.934, 3.816, 24.086], [1.951, 5.764, 25.46], [7.66, 5.796, 26.869], [3.818, 0.003, 16.969], [5.752, 0.025, 18.379], [5.753, 1.914, 19.811], [3.862, 1.908, 21.222], [3.843, 7.66, 22.672], [5.745, 7.656, 24.087], [5.728, 1.888, 25.484], [3.81, 1.914, 26.887], [3.845, 3.839, 16.944], [5.722, 3.815, 18.403], [5.728, 5.766, 19.835], [3.829, 5.774, 21.246], [3.814, 3.862, 22.642], [5.75, 3.87, 24.093], [5.732, 5.794, 25.488], [3.86, 5.77, 26.891], [0.024, 7.681, 28.301], [1.932, 7.674, 29.644], [1.927, 1.886, 31.068], [7.659, 1.912, 32.504], [7.677, 3.842, 28.277], [1.959, 3.85, 29.666], [1.955, 5.797, 31.093], [0.012, 5.769, 32.528], [3.818, 0.003, 28.256], [5.752, 0.025, 29.665], [5.753, 1.914, 31.097], [3.862, 1.908, 32.509], [3.845, 3.839, 28.23], [5.722, 3.815, 29.689], [5.728, 5.766, 31.121], [3.829, 5.774, 32.532]]}, "superlattice_after_relaxing": {"cell_A": [[7.682, 0.0, 0.0], [0.0, 7.682, 0.0], [0.0, 0.0, 33.225]], "symbols": ["Si", "Si", "Si", "Si", "Si", "Si", "Si", "Si", "Si", "Si", "Si", "Si", "Si", "Si", "Si", "Si", "Si", "Si", "Si", "Si", "Si", "Si", "Si", "Si", "Si", "Si", "Si", "Si", "Si", "Si", "Si", "Si", "Si", "Si", "Si", "Si", "Si", "Si", "Si", "Si", "Si", "Si", "Si", "Si", "Si", "Si", "Si", "Si", "Si", "Si", "Ge", "Ge", "Ge", "Si", "Si", "Ge", "Ge", "Ge", "Ge", "Ge", "Ge", "Si", "Ge", "Ge", "Si", "Ge", "Si", "Ge", "Ge", "Si", "Ge", "Si", "Si", "Ge", "Ge", "Si", "Ge", "Ge", "Si", "Si", "Si", "Si", "Ge", "Ge", "Ge", "Ge", "Ge", "Ge", "Si", "Ge", "Si", "Ge", "Si", "Ge", "Ge", "Si"], "positions_A": [[-0.004, 0.005, 0.701], [1.921, 0.002, 2.046], [1.922, 1.922, 3.401], [-0.001, 1.922, 4.755], [-0.0, 0.001, 6.112], [1.92, 0.0, 7.47], [1.92, 1.921, 8.826], [-0.0, 1.921, 10.184], [0.001, -0.0, 11.538], [1.923, -0.002, 12.891], [1.922, 1.916, 14.247], [0.003, 1.892, 15.601], [0.001, 3.837, 0.692], [1.923, 3.839, 2.04], [1.919, 5.76, 3.398], [0.001, 5.76, 4.758], [0.0, 3.84, 6.113], [1.92, 3.841, 7.47], [1.92, 5.761, 8.826], [-0.0, 5.76, 10.183], [-0.001, 3.841, 11.543], [1.92, 3.842, 12.898], [1.923, 5.765, 14.254], [-0.003, 5.789, 15.598], [3.844, -0.019, 0.698], [5.76, -0.003, 2.053], [5.759, 1.924, 3.399], [3.841, 1.921, 4.758], [3.841, -0.0, 6.113], [5.762, -0.0, 7.469], [5.762, 1.921, 8.826], [3.841, 1.922, 10.182], [3.84, -0.0, 11.533], [5.759, 0.0, 12.888], [5.761, 1.911, 14.254], [3.838, 1.915, 15.61], [3.839, 3.86, 0.679], [5.758, 3.845, 2.038], [5.762, 5.759, 3.404], [3.839, 5.761, 4.757], [3.84, 3.841, 6.114], [5.762, 3.841, 7.469], [5.762, 5.761, 8.826], [3.841, 5.759, 10.182], [3.842, 3.841, 11.542], [5.762, 3.84, 12.904], [5.759, 5.771, 14.25], [3.844, 5.766, 15.616], [0.018, 7.679, 16.984], [1.923, 7.679, 18.343], [1.923, 1.882, 19.78], [7.658, 1.911, 21.219], [7.679, 0.004, 22.71], [1.938, 0.025, 24.083], [1.957, 1.916, 25.458], [0.036, 1.886, 26.866], [7.677, 3.843, 16.967], [1.952, 3.844, 18.377], [1.951, 5.8, 19.797], [0.014, 5.77, 21.244], [0.028, 3.835, 22.68], [1.935, 3.815, 24.087], [1.952, 5.765, 25.46], [7.66, 5.798, 26.871], [3.824, 0.003, 16.977], [5.759, 0.019, 18.377], [5.758, 1.913, 19.805], [3.863, 1.908, 21.216], [3.843, 7.66, 22.67], [5.744, 7.655, 24.087], [5.727, 1.887, 25.485], [3.809, 1.913, 26.888], [3.846, 3.837, 16.957], [5.73, 3.82, 18.403], [5.731, 5.767, 19.839], [3.827, 5.774, 21.241], [3.813, 3.862, 22.639], [5.749, 3.871, 24.093], [5.731, 5.796, 25.49], [3.86, 5.771, 26.891], [0.026, 7.682, 28.305], [1.934, 7.672, 29.651], [1.93, 1.892, 31.069], [7.661, 1.917, 32.507], [7.677, 3.842, 28.279], [1.962, 3.853, 29.665], [1.96, 5.793, 31.104], [0.003, 5.765, 32.53], [3.816, 0.003, 28.257], [5.75, 0.027, 29.665], [5.75, 1.914, 31.099], [3.86, 1.911, 32.526], [3.845, 3.839, 28.227], [5.719, 3.814, 29.689], [5.724, 5.767, 31.116], [3.839, 5.772, 32.55]]}, "run_times": ["r²SCAN+rVV10 relaxation of a strained layer in VASP, 2 runs (4 to 32 atoms): 43 to 1,162 s each on 16 vCPUs (AMD EPYC).", "r²SCAN and HSE06 levels of a strained layer in VASP, 2 runs (4 to 32 atoms): 32 to 2,318 s each on 16 vCPUs (AMD EPYC, Intel Xeon).", "r²SCAN levels of a strained layer, without and with spin–orbit coupling, in VASP, 2 runs (4 to 32 atoms): 29 to 654 s each on 16 vCPUs (Intel Xeon).", "r²SCAN relaxation of the superlattice in VASP (96 atoms): 355 s on 60 vCPUs (Intel Xeon)."]}